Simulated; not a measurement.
{"formula": "KCuPO4", "space_group": "Cmce", "property": "dielectric response", "method": {"name": "r²SCAN finite displacements for the vibrations and the Born charges, by forces and Berry phases, and HSE06 perturbation theory for the electronic permittivity, at 0 K, in its magnetic order", "program": "dft", "known_error": "In our tests of this method on magnetic insulators in which HSE06 gave a value, most of them with a U, the electronic permittivity was typically 5% from the measured one (12 crystals, whose mean errors reached 10%), and the static one typically 7% (15, many measured at room temperature, whose mean errors reached 21%)."}, "notes": ["Perturbation theory here doesn't take r²SCAN with spin, so the electronic permittivity is HSE06's, on the same structure.", "The indices and the reflectance, at normal incidence, hold well below the gap and above the vibrations, and the polarisability is by Clausius and Mossotti's relation. A single permittivity is a mean over directions, and the single index and the reflectance follow from the mean electronic permittivity. The principal indices are listed lowest first, and the birefringence is their spread.", "Tensors have x along a and y in the plane of a and b, and a Born tensor is that of the atom at its site's listed position, with a row for each direction of the field. An element's sites are numbered in the structure's order.", "The listed frequencies are harmonic, at Γ and transverse, with each degenerate set given once. Stability away from Γ wasn't calculated.", "The remaining notes are on the crystal's structure and ground state.", "r²SCAN can choose the wrong magnetic order, or give one to a crystal that really has none."], "caution": "The crystal's structure or ground state is in some doubt; see the notes after the results.", "values": {"static_permittivity": 6.12, "electronic_permittivity": 2.6, "ionic_permittivity": 3.52, "refractive_index": 1.61, "principal_refractive_indices": [1.59, 1.592, 1.655], "birefringence": 0.066, "reflectance_below_the_gap": 0.055, "electronic_polarisability_Å3_per_formula_unit": 8.46, "static_permittivity_tensor": [[7.92, 0, 0], [0, 5.76, 0], [0, 0, 4.69]], "electronic_permittivity_tensor": [[2.74, 0, 0], [0, 2.54, 0], [0, 0, 2.53]], "born_charges_e": [{"site": "K", "mean": 1.25, "tensor": [[1.13, 0, 0], [0, 1.19, -0.08], [0, 0.1, 1.43]]}, {"site": "Cu", "mean": 1.66, "tensor": [[2.21, -0.82, 0.14], [-0.89, 1.48, 0.19], [0.08, 0.24, 1.28]]}, {"site": "P", "mean": 3.35, "tensor": [[3.55, 0, 0], [0, 3.56, 0.76], [0, -0.4, 2.93]]}, {"site": "O1", "mean": -1.59, "tensor": [[-1.19, 0, 0], [0, -1.35, 0.14], [0, 0.4, -2.24]]}, {"site": "O2", "mean": -1.57, "tensor": [[-1.84, 0, 0], [0, -1.7, -0.99], [0, -0.37, -1.16]]}, {"site": "O3", "mean": -1.55, "tensor": [[-1.93, -0.72, 0.33], [-0.59, -1.59, 0.1], [0.33, 0.3, -1.13]]}], "infrared_active_frequencies_cm-1": [32, 72, 82, 118, 122, 126, 138, 145, 151, 178, 180, 208, 236, 239, 273, 280, 281, 357, 366, 372, 403, 404, 545, 546, 558, 593, 606, 640, 846, 855, 952, 954, 984, 1152, 1192], "permittivity_that_each_adds": [0.02, 0.0, 1.07, 0.3, 0.06, 0.04, 0.03, 0.01, 0.39, 0.03, 0.19, 0.08, 0.05, 0.01, 0.21, 0.27, 0.02, 0.03, 0.04, 0.01, 0.02, 0.0, 0.0, 0.05, 0.01, 0.04, 0.0, 0.12, 0.02, 0.13, 0.0, 0.04, 0.14, 0.08, 0.01], "other_optical_frequencies_cm-1": [27, 76, 77, 84, 85, 86, 127, 136, 139, 139, 142, 142, 146, 149, 182, 185, 208, 226, 234, 275, 284, 289, 319, 320, 358, 383, 386, 488, 488, 539, 540, 559, 584, 584, 622, 622, 640, 852, 852, 950, 950, 984, 999, 999, 1194, 1203], "highest_polar_longitudinal_frequency_cm-1": 1206}, "structure": {"cell": {"a": 7.022, "b": 6.51, "c": 17.834}, "sites": [["K", "8f", 0, 0.0137, 0.1715], ["Cu", "8c", 0.25, 0.25, 0], ["P", "8f", 0, 0.015, 0.3941], ["O", "8f", 0, 0.0969, 0.3156], ["O", "8f", 0, 0.1952, 0.4547], ["O", "16g", 0.1817, 0.1137, 0.5908]], "relaxed_in": "r²SCAN", "starting_structure": "a calculated one from the Materials Cloud three-dimensional crystals database, as copied in the data set Massive Atomic Diversity"}, "ground_state": {"method": "r²SCAN", "program": "dft", "energy_above_hull_meV_per_atom": 0, "magnetic_order": "antiferromagnetic"}, "notes_on_the_results": {"notes": ["Of the 3.52 that the ions add to the mean permittivity, 1.07 comes from the vibration at 82 cm⁻¹ (kinetic energy 62% K, 23% O and 11% Cu), 0.39 from that at 151 cm⁻¹ (81% K) and 0.30 from that at 118 cm⁻¹ (74% K and 19% Cu). The polar vibrations' mean frequency, weighted by what each adds and taken over inverse squares, is 125 cm⁻¹. That leaves out those under 82 cm⁻¹, which together add only 0.02.", "The lowest optical vibration's kinetic energy is 35% Cu, 33% O, 16% P and 16% K, and the highest one's 58% O and 42% P.", "The structure's symmetry forbids piezoelectricity.", "For comparison, the crystal was relaxed again and calculated wholly in PBEsol, with a U of 7 eV on Cu. Its volume there is 0.2% larger. Its gap on the k-mesh is then 1.87 eV. That gives a mean electronic permittivity of 3.17 and a static one of 7.00, with the lowest vibration at 27 cm⁻¹. That relaxation, and any run in PBEsol with phonons or Berry phases, count in this record's times, but not in its values.", "The remaining notes are on the crystal's structure and ground state.", "Without a U, the gap in r²SCAN of a compound with moments on an open d shell can be several times too narrow."]}, "run_times": {"this_property": ["r²SCAN finite-difference Γ-point phonons with their ground state (28 atoms, 32 k-points, spin-polarised): 5.8 min on 16 vCPUs (AMD EPYC).", "r²SCAN single point with Berry-phase polarisation, 26 runs (28 atoms, 72 k-points, spin-polarised): 14 to 94 s each on 16 vCPUs, summing to 19 min.", "HSE06 single point (28 atoms, 15 k-points, spin-polarised): 42 s on 16 vCPUs (AMD EPYC).", "HSE06 DFPT permittivity and Born charges with their ground state (28 atoms, 15 k-points, further k-points of its own for the field's response, spin-polarised): 7.3 min on 32 vCPUs (AMD EPYC).", "PBEsol+U single point, 2 runs (28 atoms, 24 k-points, spin-polarised): 23 to 32 s each on 4 vCPUs (AMD EPYC).", "PBEsol+U single point (28 atoms, 120 k-points, spin-polarised): 31 s on 16 vCPUs (AMD EPYC).", "PBEsol+U search for the lowest filling of the orbitals (28 atoms, 9 k-points, spin-polarised, light settings): 23 s on 4 vCPUs (AMD EPYC).", "PBEsol+U relaxation (28 atoms, 24 k-points, spin-polarised, 5 steps): 18 s on 16 vCPUs (AMD EPYC).", "PBEsol+U single point with band energies, 3 runs (28 atoms, 120 k-points, spin-polarised): from 42 s (bands at 68 k-points) to 47 s (bands at 80 k-points) on 16 vCPUs (AMD EPYC), summing to 2.3 min.", "PBEsol+U DFPT Γ-point phonons, permittivity and Born charges with their ground state (28 atoms, 32 k-points, further k-points of its own for the field's response, spin-polarised): 2.2 min on 16 vCPUs (AMD EPYC).", "Together these used 12 vCPU-hours."]}}